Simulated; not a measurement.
{"formula": "HfTi2P", "space_group": "Cmcm", "property": "optical response and colour of a metal", "method": {"name": "r²SCAN", "program": "dft", "known_error": "In our tests on 21 metals, its reflectance near 633 nm missed the measured one by 4 percentage points in the median, but by 19 to 28 in copper, TiN and AuAl₂, and in an earlier test by 38 in VN."}, "notes": ["The spectrum is that of independent particles, without local fields or spin–orbit coupling. The free electrons' damping isn't calculated, but taken as 0.1 eV. The transitions between bands are smeared by 0.1 eV, and their lifetimes, which would smooth peaks and dips, are left out.", "A reflectance is a flat surface's at normal incidence, and the colour is that of its mirror reflection in daylight. They and ε are means over polarisations. The film is free-standing and has that mean ε, and the sunlight is AM1.5G. The sphere is far smaller than the wavelength, and a value for a range is a mean over photon energy. The dip is the lowest clear local minimum from 390 to 750 nm, and its place is only rough.", "The lowest plasmon is taken as the first energy at which ε₁ rises through zero with an ε₂ under 2, or under 5 if that zero is sharp. The strongest peak of energy loss can lie far higher. Over 8 eV ε₁ often grazes zero, so the plasmon can be many eV wide, and another zero could have counted. Its energy hasn't been tested against measurement."], "structure": {"cell": {"a": 3.476, "b": 9.809, "c": 7.763}, "sites": [["Hf", "4c", 0, 0.0558, 0.25], ["Ti", "8f", 0, 0.3586, 0.0439], ["P", "4c", 0, 0.7683, 0.25]], "relaxed_in": "r²SCAN", "starting_structure": "a calculated one from the Open Quantum Materials Database"}, "values": {"unscreened_plasma_energy_of_free_electrons_eV": 2.86, "least_unscreened_plasma_energy_over_polarisations_eV": 2.26, "polarisation_of_plasmon_and_onset": "along a", "lowest_plasmon_eV": 19.33, "interband_onset_eV": null, "reflectance_percent": {"450 nm": 48, "550 nm": 48, "633 nm": 52, "650 nm": 52}, "permittivity_at_633_nm": {"ε1": 2.0, "ε2": 19}, "dip_in_reflectance": {"wavelength_nm": 520, "reflectance_percent": 45}, "interband_ε2": {"0.5 eV": 34, "0.75 eV": 37, "1 eV": 35, "1.25 eV": 29, "1.5 eV": 28, "2 eV": 19, "3 eV": 16, "5 eV": 9.3}, "colour_CIELAB": {"L*": 75, "a*": 4, "b*": 1, "C*": 4}, "sunlight_absorbed_by_an_opaque_piece_percent": 46, "daylight_through_a_10_nm_film_percent": 27, "width_of_hyperbolic_range_eV": 0.0, "absorption_of_a_small_sphere_in_water_um2_per_um3": {"400 to 700 nm": 13, "700 to 1350 nm": 4.9}, "mean_interband_ε2_from_800_to_2500_nm": 33}, "ground_state": {"method": "r²SCAN", "program": "dft", "energy_above_hull_meV_per_atom": 0, "magnetic_order": "none"}, "notes_on_the_results": {"notes": ["The free electrons' plasma energy is 2.86 eV (3.7 along a, 2.3 along b and 2.4 along c). The plasmon is given for light polarised along a, where the crystal conducts best. That polarisation's ε₁ first rises through zero at 0.83 eV, but with an ε₂ of 28 that is too damped to count as a plasmon. The lowest zero that is sharp, or has little loss, is the plasmon at 19.33 eV.", "For light polarised along a, the ε₂ of the transitions between bands is already over 1 at 0.3 eV, the lowest energy that is looked at, so no onset is given. A clear window, in which it stays under 1 just above the plasmon, is looked for only where the plasmon lies under 5 eV.", "At 633 nm, by axis, ε is 3.3 + 18i along a, −2.3 + 22i along b and 4.9 + 18i along c. Depending on the polarisation, it reflects 49% along a, 57% along b and 49% along c, a contrast of 9 points by the unrounded values.", "The absorption of a small sphere of it in water has no strong, clear peak between 0.5 and 5 eV, but rises to 51 μm² per μm³ by 5 eV. The sphere's plasmon needs ε₁ near −3.5 and a small ε₂.", "From 4.87 eV to 5.99 eV, ε₁ is negative for one polarisation and positive for another, and that is the widest of several such stretches. But to count as hyperbolic it has to be larger in size than ε₂ in both, and no such range is 0.05 eV wide. Within that stretch it comes nearest at 5.16 eV, where ε is −2.0 + 8.3i along a, 1.4 + 7.9i along b and −1.4 + 10i along c."]}, "run_times": {"this_property": ["r²SCAN single point with independent-particle optics (8 atoms, 432 k-points, 70 empty bands, k·p interpolation between the k-points): 28 min on 4 vCPUs (AMD EPYC)."]}}